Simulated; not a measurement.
{"formula": "TaNbRuPt", "space_group": "Pmmm", "property": "Bader charges", "method": {"name": "r²SCAN, with Bader's analysis of the density", "program": "our DFT code", "known_error": "In our tests on over 100 crystals, our DFT code's and VASP's mean charges of an element differed by 0.01 e in the median, and by about 0.3 e at most, in perchlorates, where our DFT code's match a calculation with all the electrons."}, "notes": ["A Bader charge is not an oxidation state: in a salt it's usually smaller, and in an alloy it also counts how the atoms share the space.", "Our own script averages the atoms' charges, and gives any maximum of the density on a bond between two like atoms of a non-metal or metalloid to those atoms.", "Electrons between the atoms, as in an electride, count as an atom's unless the density has a maximum there.", "The values leave out spin–orbit coupling."], "values": {"mean_charges_e": {"Ta": 1.16, "Nb": 1.1, "Ru": -0.75, "Pt": -1.52}, "mean_basin_volumes_Å3": {"Ta": 13.6, "Nb": 13.2, "Ru": 17.1, "Pt": 19.8}}, "structure": {"cell": {"a": 3.865, "b": 4.035, "c": 4.083}, "sites": [["Ta", "1a", 0, 0, 0], ["Nb", "1g", 0, 0.5, 0.5], ["Ru", "1d", 0.5, 0, 0.5], ["Pt", "1f", 0.5, 0.5, 0]], "relaxed_in": "r²SCAN", "starting_structure": "a calculated one from the Alexandria database"}, "ground_state": {"method": "r²SCAN", "program": "our DFT code", "energy_above_hull_meV_per_atom": 80, "magnetic_order": "none"}, "run_times": {"this_property": ["Our DFT code, r²SCAN single point with Bader charges (4 atoms, 3,380 k-points): 23 s on 4 vCPUs (AMD EPYC)."]}}